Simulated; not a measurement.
{"material": "amorphous Tb₂O₃ on 4H-SiC", "family": "amorphous insulators on GaN and silicon carbide", "design": {"channel": "4H-SiC", "host": "Tb", "guest": null, "share": 0.1, "nitrogen": 0}, "what": "one periodic stack of amorphous Tb₂O₃ and 4H-SiC(0001), with two interfaces", "formula": "Tb36C120H24O66Si120", "method": "Quenched from the melt with the learned potential PET-MAD, and partly relaxed in r²SCAN (our DFT code) with the channel's inner planes held. The barriers use this stack's line-up, HSE06 edges for the channel, and dielectric-dependent PBE0 edges for the vibrating glass. The channel is two mirrored halves, whose backs are capped with hydrogen and face each other across a gap.", "check_against_measurements": {"summary": "Barriers for holes were compared with 18 photoemission values from three groups, mostly of simple oxides on GaN. A change of insulator within one group's values was 0.63 eV off, against 1.03 eV for predicting no change, but among the metal oxides alone it was hardly better than predicting no change. Barriers for electrons failed the same check (1.6 eV off, no better than no change), and oxynitrides, the interface's own dipole and the other properties are unchecked.", "properties": {"barrier for holes": {"bar": "missed, with an error in a change of 0.63 eV, where 0.5 was allowed and predicting no change gives 1.03", "least_change_taken_as_resolved": "0.65 eV"}}, "failed": {"barrier for electrons": "an error in a change of 1.63 eV, against a bar of 0.50 and 1.60 for predicting no change"}}, "known_limit": "Against 12 measured cases on GaN and SiC, ten of this method's conduction edges were within about 0.8 eV, as often high as low. MgO's was about 3 eV too low, and that of an oxide of Al and Ti 1.5 eV too high. So a change in the barrier for electrons between insulators was no better than predicting none. Where our DFT code holds a lanthanide's 4f shell in the core, it uses pslibrary's PAW files with an added f projector. That projector was set by agreement with VASP, so a repeat in VASP isn't wholly independent.", "caveats": ["The learned potential treated Tb as Y. DFT has Tb with its 4f shell in the core, so the edges leave out any 4f levels.", "By our own rule, a cell is partly crystallised if its cations' strongest Bragg peak is over half a perfect crystal's. Glassy ones have 0.15 to 0.4 of it, and some lie between.", "The hybrid's gaps of these glasses can miss those of real films by about 2 eV either way. Silica's is 9.9 eV against a measured 8.9 (Afanas'ev and Stesmans, 2000), and MgO's barriers on GaN are 2.3 eV for holes and 0.1 for electrons, against a measured 1.2 and 2.8 (Supardan and colleagues, 2019)."], "caution": "Some of these results are doubtful; see the notes after them.", "quench_ps": 13.8, "partly_crystallised": false, "strongest_bragg_peak_of_the_cations": 0.258, "barriers_ev": {"electrons": -0.537, "holes": 2.559}, "r2scan_gap_at_one_k_point_ev": 1.104, "largest_force_left_ev_angstrom": 0.092, "structure_from_learned_potential": {"lattice_angstrom": [[9.228, 5.328, 0.0], [-9.228, 5.328, 0.0], [0.0, 0.0, 47.596]], "sites_fractional": [["Si", 0.0054, 0.5053, 0.5775], ["Si", 0.1661, 0.8369, 0.5754], ["Si", 0.9976, 0.0042, 0.5758], ["Si", 0.1654, 0.3326, 0.5773], ["Si", 0.3358, 0.6652, 0.5759], ["Si", 0.3387, 0.1727, 0.5759], ["Si", 0.5044, 0.5073, 0.5774], ["Si", 0.6665, 0.8429, 0.5749], ["Si", 0.4978, 0.0007, 0.5773], ["Si", 0.6715, 0.3415, 0.5762], ["Si", 0.8339, 0.6715, 0.576], ["Si", 0.8303, 0.1735, 0.5763], ["C", 0.1699, 0.6707, 0.5631], ["C", 0.3336, 0.0034, 0.5628], ["C", 0.1682, 0.1683, 0.5632], ["C", 0.3337, 0.4984, 0.5632], ["C", 0.4972, 0.8355, 0.5624], ["C", 0.5034, 0.3401, 0.5632], ["C", 0.668, 0.6725, 0.5629], ["C", 0.8349, 0.0077, 0.5622], ["C", 0.6631, 0.1693, 0.5631], ["C", 0.8382, 0.506, 0.563], ["C", 0.9997, 0.8376, 0.5629], ["C", 0.0016, 0.3372, 0.5634], ["Si", 0.1672, 0.6671, 0.5233], ["Si", 0.3336, 0.0005, 0.5231], ["Si", 0.1668, 0.167, 0.5232], ["Si", 0.3333, 0.4993, 0.5234], ["Si", 0.4992, 0.8338, 0.523], ["Si", 0.5006, 0.3347, 0.5233], ["Si", 0.6665, 0.6672, 0.5232], ["Si", 0.8338, 0.0016, 0.5229], ["Si", 0.6657, 0.1668, 0.5233], ["Si", 0.8343, 0.5009, 0.5233], ["Si", 0.9997, 0.834, 0.523], ["Si", 0.0004, 0.3342, 0.5235], ["C", 0.1667, 0.5, 0.5097], ["C", 0.3333, 0.8333, 0.5097], ["C", 0.1667, 1.0, 0.5097], ["C", 0.3333, 0.3333, 0.5097], ["C", 0.5, 0.6667, 0.5097], ["C", 0.5, 0.1667, 0.5097], ["C", 0.6667, 0.5, 0.5097], ["C", 0.8333, 0.8333, 0.5097], ["C", 0.6667, 1.0, 0.5097], ["C", 0.8333, 0.3333, 0.5097], ["C", 0.0, 0.6667, 0.5097], ["C", 0.0, 0.1667, 0.5097], ["Si", 0.1667, 0.5, 0.47], ["Si", 0.3333, 0.8333, 0.47], ["Si", 0.1667, 1.0, 0.47], ["Si", 0.3333, 0.3333, 0.47], ["Si", 0.5, 0.6667, 0.47], ["Si", 0.5, 0.1667, 0.47], ["Si", 0.6667, 0.5, 0.47], ["Si", 0.8333, 0.8333, 0.47], ["Si", 0.6667, 1.0, 0.47], ["Si", 0.8333, 0.3333, 0.47], ["Si", 0.0, 0.6667, 0.47], ["Si", 0.0, 0.1667, 0.47], ["C", 0.1667, 0.6667, 0.4567], ["C", 0.3333, 0.0, 0.4567], ["C", 0.1667, 0.1667, 0.4567], ["C", 0.3333, 0.5, 0.4567], ["C", 0.5, 0.8333, 0.4567], ["C", 0.5, 0.3333, 0.4567], ["C", 0.6667, 0.6667, 0.4567], ["C", 0.8333, 0.0, 0.4567], ["C", 0.6667, 0.1667, 0.4567], ["C", 0.8333, 0.5, 0.4567], ["C", 0.0, 0.8333, 0.4567], ["C", 0.0, 0.3333, 0.4567], ["Si", 0.1667, 0.6667, 0.417], ["Si", 0.3333, 0.0, 0.417], ["Si", 0.1667, 0.1667, 0.417], ["Si", 0.3333, 0.5, 0.417], ["Si", 0.5, 0.8333, 0.417], ["Si", 0.5, 0.3333, 0.417], ["Si", 0.6667, 0.6667, 0.417], ["Si", 0.8333, 0.0, 0.417], ["Si", 0.6667, 0.1667, 0.417], ["Si", 0.8333, 0.5, 0.417], ["Si", 0.0, 0.8333, 0.417], ["Si", 0.0, 0.3333, 0.417], ["C", 1.0, 0.5, 0.4039], ["C", 0.1667, 0.8333, 0.4039], ["C", 0.0, 0.0, 0.4039], ["C", 0.1667, 0.3333, 0.4039], ["C", 0.3333, 0.6667, 0.4039], ["C", 0.3333, 0.1667, 0.4039], ["C", 0.5, 0.5, 0.4039], ["C", 0.6667, 0.8333, 0.4039], ["C", 0.5, 1.0, 0.4039], ["C", 0.6667, 0.3333, 0.4039], ["C", 0.8333, 0.6667, 0.4039], ["C", 0.8333, 0.1667, 0.4039], ["Si", 1.0, 0.5, 0.3642], ["Si", 0.1667, 0.8333, 0.3642], ["Si", 0.0, 0.0, 0.3642], ["Si", 0.1667, 0.3333, 0.3642], ["Si", 0.3333, 0.6667, 0.3642], ["Si", 0.3333, 0.1667, 0.3642], ["Si", 0.5, 0.5, 0.3642], ["Si", 0.6667, 0.8333, 0.3642], ["Si", 0.5, 1.0, 0.3642], ["Si", 0.6667, 0.3333, 0.3642], ["Si", 0.8333, 0.6667, 0.3642], ["Si", 0.8333, 0.1667, 0.3642], ["C", 0.1667, 0.6667, 0.3509], ["C", 0.3333, 0.0, 0.3509], ["C", 0.1667, 0.1667, 0.3509], ["C", 0.3333, 0.5, 0.3509], ["C", 0.5, 0.8333, 0.3509], ["C", 0.5, 0.3333, 0.3509], ["C", 0.6667, 0.6667, 0.3509], ["C", 0.8333, 0.0, 0.3509], ["C", 0.6667, 0.1667, 0.3509], ["C", 0.8333, 0.5, 0.3509], ["C", 0.0, 0.8333, 0.3509], ["C", 0.0, 0.3333, 0.3509], ["H", 0.1667, 0.6667, 0.3284], ["H", 0.3333, 0.0, 0.3284], ["H", 0.1667, 0.1667, 0.3284], ["H", 0.3333, 0.5, 0.3284], ["H", 0.5, 0.8333, 0.3284], ["H", 0.5, 0.3333, 0.3284], ["H", 0.6667, 0.6667, 0.3284], ["H", 0.8333, 0.0, 0.3284], ["H", 0.6667, 0.1667, 0.3284], ["H", 0.8333, 0.5, 0.3284], ["H", 0.0, 0.8333, 0.3284], ["H", 0.0, 0.3333, 0.3284], ["Si", 0.0014, 0.4952, 0.9995], ["Si", 0.1608, 0.8262, 0.9974], ["Si", 0.9965, 0.9989, 0.9985], ["Si", 0.1711, 0.3352, 0.9977], ["Si", 0.3343, 0.6681, 0.9984], ["Si", 0.3278, 0.1612, 0.9986], ["Si", 0.5038, 0.4986, 0.9993], ["Si", 0.6618, 0.8343, 0.0012], ["Si", 0.4945, 0.0036, 0.0002], ["Si", 0.6671, 0.3327, 0.0082], ["Si", 0.8338, 0.6659, 0.0005], ["Si", 0.833, 0.1644, 0.9987], ["C", 0.1658, 0.6637, 0.0127], ["C", 0.3261, 0.9958, 0.0128], ["C", 0.1648, 0.1661, 0.0121], ["C", 0.3365, 0.5006, 0.0122], ["C", 0.4967, 0.8364, 0.0134], ["C", 0.498, 0.3297, 0.0135], ["C", 0.6668, 0.6668, 0.0132], ["C", 0.8314, 0.9997, 0.0134], ["C", 0.6679, 0.1661, 0.0137], ["C", 0.8348, 0.4998, 0.0138], ["C", 0.9988, 0.8331, 0.0127], ["C", 0.0008, 0.3292, 0.0123], ["Si", 0.1672, 0.6665, 0.0522], ["Si", 0.3308, 0.9982, 0.0523], ["Si", 0.1658, 0.1663, 0.052], ["Si", 0.3336, 0.5002, 0.0521], ["Si", 0.4985, 0.8334, 0.0527], ["Si", 0.4986, 0.3326, 0.0536], ["Si", 0.6666, 0.6672, 0.0528], ["Si", 0.8338, 0.0003, 0.0527], ["Si", 0.6672, 0.1657, 0.0538], ["Si", 0.8346, 0.501, 0.0538], ["Si", 0.0003, 0.8341, 0.0523], ["Si", 0.0011, 0.3324, 0.0522], ["C", 0.1667, 0.5, 0.066], ["C", 0.3333, 0.8333, 0.066], ["C", 0.1667, 1.0, 0.066], ["C", 0.3333, 0.3333, 0.066], ["C", 0.5, 0.6667, 0.066], ["C", 0.5, 0.1667, 0.066], ["C", 0.6667, 0.5, 0.066], ["C", 0.8333, 0.8333, 0.066], ["C", 0.6667, 1.0, 0.066], ["C", 0.8333, 0.3333, 0.066], ["C", 0.0, 0.6667, 0.066], ["C", 0.0, 0.1667, 0.066], ["Si", 0.1667, 0.5, 0.1058], ["Si", 0.3333, 0.8333, 0.1058], ["Si", 0.1667, 1.0, 0.1058], ["Si", 0.3333, 0.3333, 0.1058], ["Si", 0.5, 0.6667, 0.1058], ["Si", 0.5, 0.1667, 0.1058], ["Si", 0.6667, 0.5, 0.1058], ["Si", 0.8333, 0.8333, 0.1058], ["Si", 0.6667, 1.0, 0.1058], ["Si", 0.8333, 0.3333, 0.1058], ["Si", 0.0, 0.6667, 0.1058], ["Si", 0.0, 0.1667, 0.1058], ["C", 0.1667, 0.6667, 0.1191], ["C", 0.3333, 0.0, 0.1191], ["C", 0.1667, 0.1667, 0.1191], ["C", 0.3333, 0.5, 0.1191], ["C", 0.5, 0.8333, 0.1191], ["C", 0.5, 0.3333, 0.1191], ["C", 0.6667, 0.6667, 0.1191], ["C", 0.8333, 0.0, 0.1191], ["C", 0.6667, 0.1667, 0.1191], ["C", 0.8333, 0.5, 0.1191], ["C", 0.0, 0.8333, 0.1191], ["C", 0.0, 0.3333, 0.1191], ["Si", 0.1667, 0.6667, 0.1587], ["Si", 0.3333, 0.0, 0.1587], ["Si", 0.1667, 0.1667, 0.1587], ["Si", 0.3333, 0.5, 0.1587], ["Si", 0.5, 0.8333, 0.1587], ["Si", 0.5, 0.3333, 0.1587], ["Si", 0.6667, 0.6667, 0.1587], ["Si", 0.8333, 0.0, 0.1587], ["Si", 0.6667, 0.1667, 0.1587], ["Si", 0.8333, 0.5, 0.1587], ["Si", 0.0, 0.8333, 0.1587], ["Si", 0.0, 0.3333, 0.1587], ["C", 1.0, 0.5, 0.1718], ["C", 0.1667, 0.8333, 0.1718], ["C", 0.0, 0.0, 0.1718], ["C", 0.1667, 0.3333, 0.1718], ["C", 0.3333, 0.6667, 0.1718], ["C", 0.3333, 0.1667, 0.1718], ["C", 0.5, 0.5, 0.1718], ["C", 0.6667, 0.8333, 0.1718], ["C", 0.5, 1.0, 0.1718], ["C", 0.6667, 0.3333, 0.1718], ["C", 0.8333, 0.6667, 0.1718], ["C", 0.8333, 0.1667, 0.1718], ["Si", 1.0, 0.5, 0.2116], ["Si", 0.1667, 0.8333, 0.2116], ["Si", 0.0, 0.0, 0.2116], ["Si", 0.1667, 0.3333, 0.2116], ["Si", 0.3333, 0.6667, 0.2116], ["Si", 0.3333, 0.1667, 0.2116], ["Si", 0.5, 0.5, 0.2116], ["Si", 0.6667, 0.8333, 0.2116], ["Si", 0.5, 1.0, 0.2116], ["Si", 0.6667, 0.3333, 0.2116], ["Si", 0.8333, 0.6667, 0.2116], ["Si", 0.8333, 0.1667, 0.2116], ["C", 0.1667, 0.6667, 0.2249], ["C", 0.3333, 0.0, 0.2249], ["C", 0.1667, 0.1667, 0.2249], ["C", 0.3333, 0.5, 0.2249], ["C", 0.5, 0.8333, 0.2249], ["C", 0.5, 0.3333, 0.2249], ["C", 0.6667, 0.6667, 0.2249], ["C", 0.8333, 0.0, 0.2249], ["C", 0.6667, 0.1667, 0.2249], ["C", 0.8333, 0.5, 0.2249], ["C", 0.0, 0.8333, 0.2249], ["C", 0.0, 0.3333, 0.2249], ["H", 0.1667, 0.6667, 0.2473], ["H", 0.3333, 0.0, 0.2473], ["H", 0.1667, 0.1667, 0.2473], ["H", 0.3333, 0.5, 0.2473], ["H", 0.5, 0.8333, 0.2473], ["H", 0.5, 0.3333, 0.2473], ["H", 0.6667, 0.6667, 0.2473], ["H", 0.8333, 0.0, 0.2473], ["H", 0.6667, 0.1667, 0.2473], ["H", 0.8333, 0.5, 0.2473], ["H", 0.0, 0.8333, 0.2473], ["H", 0.0, 0.3333, 0.2473], ["Tb", 0.9828, 0.6282, 0.9372], ["O", 0.5178, 0.487, 0.9656], ["O", 0.6675, 0.4847, 0.7315], ["O", 0.8223, 0.1837, 0.6102], ["Tb", 0.0866, 0.6845, 0.7731], ["O", 0.1474, 0.3754, 0.8378], ["O", 0.6516, 0.8364, 0.9672], ["Tb", 0.3324, 0.4697, 0.6418], ["O", 0.9848, 0.816, 0.7371], ["O", 0.0935, 0.0113, 0.6791], ["Tb", 0.9003, 0.9415, 0.8774], ["O", 0.483, 0.9953, 0.6119], ["O", 0.3365, 0.985, 0.6617], ["Tb", 0.8069, 0.5985, 0.8248], ["Tb", 0.1816, 0.596, 0.8335], ["O", 0.8022, 0.9499, 0.6632], ["O", 0.9034, 0.259, 0.7769], ["Tb", 0.1238, 0.3811, 0.7554], ["O", 0.1797, 0.3429, 0.9632], ["O", 0.3037, 0.5541, 0.892], ["O", 0.2041, 0.5598, 0.7887], ["Tb", 0.1096, 0.5113, 0.691], ["O", 0.8078, 0.9884, 0.9136], ["O", 0.0401, 0.6714, 0.8209], ["O", 0.9859, 0.4834, 0.9661], ["O", 0.8813, 0.9622, 0.7845], ["O", 0.6802, 0.3555, 0.6104], ["O", 0.2809, 0.476, 0.7198], ["O", 0.7357, 0.7307, 0.8526], ["O", 0.0829, 0.681, 0.6703], ["Tb", 0.2958, 0.7855, 0.6375], ["O", 0.7451, 0.4306, 0.9189], ["O", 0.0274, 0.1501, 0.7329], ["O", 0.5896, 0.1295, 0.9097], ["O", 0.1621, 0.8415, 0.6103], ["Tb", 0.1732, 0.0168, 0.6356], ["O", 0.3892, 0.308, 0.6682], ["O", 0.8904, 0.7429, 0.9053], ["O", 0.8326, 0.6763, 0.6107], ["Tb", 0.5318, 0.1909, 0.6391], ["Tb", 0.7823, 0.0473, 0.7506], ["Tb", 0.987, 0.1881, 0.8118], ["Tb", 0.2031, 0.8893, 0.6994], ["O", 0.9961, 0.0093, 0.6109], ["Tb", 0.3825, 0.4868, 0.8086], ["O", 0.807, 0.6689, 0.6711], ["O", 0.346, 0.6708, 0.9645], ["O", 0.7088, 0.357, 0.6669], ["Tb", 0.4566, 0.6969, 0.7065], ["O", 0.5362, 0.6163, 0.6726], ["O", 0.6171, 0.6314, 0.795], ["O", 0.6659, 0.8628, 0.6082], ["Tb", 0.5033, 0.6824, 0.8705], ["O", 0.1995, 0.2668, 0.7865], ["O", 0.98, 0.3343, 0.9047], ["O", 0.9795, 0.9971, 0.9644], ["O", 0.1603, 0.3192, 0.612], ["Tb", 0.1178, 0.0315, 0.7608], ["O", 0.8191, 0.1534, 0.9643], ["Tb", 0.7876, 0.3797, 0.7484], ["O", 0.3382, 0.1716, 0.9652], ["Tb", 0.386, 0.5335, 0.9371], ["Tb", 0.6762, 0.5418, 0.8904], ["O", 0.5883, 0.9367, 0.7786], ["O", 0.8284, 0.0331, 0.8416], ["O", 0.4515, 0.4725, 0.8504], ["Tb", 0.7994, 0.8056, 0.9406], ["Tb", 0.8732, 0.5409, 0.64], ["O", 0.1013, 0.3214, 0.6704], ["Tb", 0.5103, 0.2578, 0.9356], ["O", 0.3498, 0.1758, 0.6108], ["Tb", 0.7826, 0.2958, 0.8886], ["Tb", 0.6691, 0.8551, 0.8113], ["Tb", 0.005, 0.1891, 0.9332], ["Tb", 0.6097, 0.4658, 0.6872], ["O", 0.0162, 0.5176, 0.6116], ["O", 0.4246, 0.7094, 0.8301], ["O", 0.5058, 0.0381, 0.9669], ["Tb", 0.2125, 0.2294, 0.6993], ["O", 0.5944, 0.6852, 0.9125], ["O", 0.1394, 0.8028, 0.9639], ["O", 0.0162, 0.4991, 0.7353], ["O", 0.7596, 0.4471, 0.8579], ["O", 0.8432, 0.5601, 0.7792], ["Tb", 0.6262, 0.9917, 0.9381], ["Tb", 0.8717, 0.8647, 0.6953], ["O", 0.8355, 0.6559, 0.9664], ["O", 0.2828, 0.0886, 0.7276], ["Tb", 0.9439, 0.1489, 0.6391], ["O", 0.5127, 0.5224, 0.6121], ["O", 0.3399, 0.8181, 0.7235], ["Tb", 0.6938, 0.7359, 0.6371], ["O", 0.6535, 0.1538, 0.7388], ["O", 0.231, 0.9162, 0.7775], ["O", 0.094, 0.1291, 0.8928], ["Tb", 0.251, 0.3392, 0.8769], ["O", 0.3124, 0.644, 0.6698], ["Tb", 0.4379, 0.9893, 0.7548], ["O", 0.69, 0.8165, 0.7273], ["O", 0.3385, 0.6506, 0.6103], ["O", 0.4373, 0.3719, 0.908], ["Tb", 0.7526, 0.6825, 0.7557]]}, "structure_after_r2scan": {"lattice_angstrom": [[9.228, 5.328, 0.0], [-9.228, 5.328, 0.0], [0.0, 0.0, 47.596]], "sites_fractional": [["Si", 0.0082, 0.5052, 0.577], ["Si", 0.1661, 0.8354, 0.5747], ["Si", 0.0002, 0.0005, 0.5752], ["Si", 0.1628, 0.3274, 0.5762], ["Si", 0.3398, 0.6623, 0.576], ["Si", 0.3386, 0.168, 0.5752], ["Si", 0.4999, 0.4994, 0.5763], ["Si", 0.6723, 0.843, 0.5755], ["Si", 0.4971, 0.9948, 0.5759], ["Si", 0.6681, 0.335, 0.5755], ["Si", 0.8326, 0.6669, 0.5761], ["Si", 0.8303, 0.1725, 0.576], ["C", 0.173, 0.6699, 0.5632], ["C", 0.3336, 0.9999, 0.5621], ["C", 0.1689, 0.165, 0.5627], ["C", 0.3319, 0.4944, 0.5626], ["C", 0.5015, 0.8321, 0.5624], ["C", 0.5027, 0.3358, 0.5625], ["C", 0.6668, 0.6691, 0.5634], ["C", 0.8377, 0.0075, 0.5623], ["C", 0.6628, 0.1657, 0.5625], ["C", 0.8375, 0.5018, 0.5634], ["C", 0.998, 0.8327, 0.5625], ["C", 0.0007, 0.3359, 0.5631], ["Si", 0.168, 0.6671, 0.5232], ["Si", 0.3335, 1.0, 0.5228], ["Si", 0.1671, 0.1663, 0.523], ["Si", 0.3329, 0.4987, 0.5231], ["Si", 0.5001, 0.8329, 0.523], ["Si", 0.5003, 0.3338, 0.5229], ["Si", 0.6664, 0.6669, 0.5233], ["Si", 0.8343, 0.0017, 0.5229], ["Si", 0.6657, 0.1662, 0.523], ["Si", 0.8343, 0.5002, 0.5233], ["Si", 0.9992, 0.8331, 0.5228], ["Si", 0.0001, 0.334, 0.5233], ["C", 0.1667, 0.5, 0.5097], ["C", 0.3333, 0.8333, 0.5097], ["C", 0.1667, 1.0, 0.5097], ["C", 0.3333, 0.3333, 0.5097], ["C", 0.5, 0.6667, 0.5097], ["C", 0.5, 0.1667, 0.5097], ["C", 0.6667, 0.5, 0.5097], ["C", 0.8333, 0.8333, 0.5097], ["C", 0.6667, 1.0, 0.5097], ["C", 0.8333, 0.3333, 0.5097], ["C", 0.0, 0.6667, 0.5097], ["C", 0.0, 0.1667, 0.5097], ["Si", 0.1667, 0.5, 0.47], ["Si", 0.3333, 0.8333, 0.47], ["Si", 0.1667, 1.0, 0.47], ["Si", 0.3333, 0.3333, 0.47], ["Si", 0.5, 0.6667, 0.47], ["Si", 0.5, 0.1667, 0.47], ["Si", 0.6667, 0.5, 0.47], ["Si", 0.8333, 0.8333, 0.47], ["Si", 0.6667, 1.0, 0.47], ["Si", 0.8333, 0.3333, 0.47], ["Si", 0.0, 0.6667, 0.47], ["Si", 0.0, 0.1667, 0.47], ["C", 0.1667, 0.6667, 0.4567], ["C", 0.3333, 0.0, 0.4567], ["C", 0.1667, 0.1667, 0.4567], ["C", 0.3333, 0.5, 0.4567], ["C", 0.5, 0.8333, 0.4567], ["C", 0.5, 0.3333, 0.4567], ["C", 0.6667, 0.6667, 0.4567], ["C", 0.8333, 0.0, 0.4567], ["C", 0.6667, 0.1667, 0.4567], ["C", 0.8333, 0.5, 0.4567], ["C", 0.0, 0.8333, 0.4567], ["C", 0.0, 0.3333, 0.4567], ["Si", 0.1667, 0.6667, 0.417], ["Si", 0.3333, 0.0, 0.417], ["Si", 0.1667, 0.1667, 0.417], ["Si", 0.3333, 0.5, 0.417], ["Si", 0.5, 0.8333, 0.417], ["Si", 0.5, 0.3333, 0.417], ["Si", 0.6667, 0.6667, 0.417], ["Si", 0.8333, 0.0, 0.417], ["Si", 0.6667, 0.1667, 0.417], ["Si", 0.8333, 0.5, 0.417], ["Si", 0.0, 0.8333, 0.417], ["Si", 0.0, 0.3333, 0.417], ["C", 1.0, 0.5, 0.4039], ["C", 0.1667, 0.8333, 0.4039], ["C", 0.0, 0.0, 0.4039], ["C", 0.1667, 0.3333, 0.4039], ["C", 0.3333, 0.6667, 0.4039], ["C", 0.3333, 0.1667, 0.4039], ["C", 0.5, 0.5, 0.4039], ["C", 0.6667, 0.8333, 0.4039], ["C", 0.5, 1.0, 0.4039], ["C", 0.6667, 0.3333, 0.4039], ["C", 0.8333, 0.6667, 0.4039], ["C", 0.8333, 0.1667, 0.4039], ["Si", 1.0, 0.5, 0.3642], ["Si", 0.1667, 0.8333, 0.3642], ["Si", 0.0, 0.0, 0.3642], ["Si", 0.1667, 0.3333, 0.3642], ["Si", 0.3333, 0.6667, 0.3642], ["Si", 0.3333, 0.1667, 0.3642], ["Si", 0.5, 0.5, 0.3642], ["Si", 0.6667, 0.8333, 0.3642], ["Si", 0.5, 1.0, 0.3642], ["Si", 0.6667, 0.3333, 0.3642], ["Si", 0.8333, 0.6667, 0.3642], ["Si", 0.8333, 0.1667, 0.3642], ["C", 0.1667, 0.6667, 0.3509], ["C", 0.3333, 0.0, 0.3509], ["C", 0.1667, 0.1667, 0.3509], ["C", 0.3333, 0.5, 0.3509], ["C", 0.5, 0.8333, 0.3509], ["C", 0.5, 0.3333, 0.3509], ["C", 0.6667, 0.6667, 0.3509], ["C", 0.8333, 0.0, 0.3509], ["C", 0.6667, 0.1667, 0.3509], ["C", 0.8333, 0.5, 0.3509], ["C", 0.0, 0.8333, 0.3509], ["C", 0.0, 0.3333, 0.3509], ["H", 0.1667, 0.6667, 0.3284], ["H", 0.3333, 0.0, 0.3284], ["H", 0.1667, 0.1667, 0.3284], ["H", 0.3333, 0.5, 0.3284], ["H", 0.5, 0.8333, 0.3284], ["H", 0.5, 0.3333, 0.3284], ["H", 0.6667, 0.6667, 0.3284], ["H", 0.8333, 0.0, 0.3284], ["H", 0.6667, 0.1667, 0.3284], ["H", 0.8333, 0.5, 0.3284], ["H", 0.0, 0.8333, 0.3284], ["H", 0.0, 0.3333, 0.3284], ["Si", 0.9997, 0.4945, 0.9989], ["Si", 0.1637, 0.8296, 0.9984], ["Si", 0.9915, 0.9905, 0.9989], ["Si", 0.1651, 0.3293, 0.9982], ["Si", 0.3322, 0.6668, 0.9979], ["Si", 0.3269, 0.1632, 0.999], ["Si", 0.5055, 0.5037, 0.9998], ["Si", 0.6609, 0.8344, 0.0023], ["Si", 0.4933, 0.0042, 0.9998], ["Si", 0.6663, 0.3326, 0.0078], ["Si", 0.8356, 0.6644, 0.0018], ["Si", 0.831, 0.1619, 0.9981], ["C", 0.1649, 0.6635, 0.0123], ["C", 0.3276, 0.9984, 0.0129], ["C", 0.1609, 0.1619, 0.0121], ["C", 0.3337, 0.4984, 0.0117], ["C", 0.4941, 0.8355, 0.0132], ["C", 0.498, 0.3323, 0.0129], ["C", 0.6686, 0.6683, 0.0137], ["C", 0.8306, 0.999, 0.0135], ["C", 0.6666, 0.1653, 0.013], ["C", 0.8343, 0.4976, 0.0141], ["C", 0.9998, 0.831, 0.0135], ["C", 0.998, 0.3285, 0.0119], ["Si", 0.1669, 0.6661, 0.0521], ["Si", 0.3312, 0.9986, 0.0525], ["Si", 0.1648, 0.1651, 0.0521], ["Si", 0.333, 0.4999, 0.052], ["Si", 0.4976, 0.8334, 0.0527], ["Si", 0.4989, 0.333, 0.0535], ["Si", 0.6672, 0.6675, 0.0532], ["Si", 0.8338, 0.0006, 0.0528], ["Si", 0.6672, 0.1658, 0.0536], ["Si", 0.8345, 0.5001, 0.054], ["Si", 0.0005, 0.8337, 0.0528], ["Si", 0.0001, 0.3321, 0.0521], ["C", 0.1667, 0.5, 0.066], ["C", 0.3333, 0.8333, 0.066], ["C", 0.1667, 1.0, 0.066], ["C", 0.3333, 0.3333, 0.066], ["C", 0.5, 0.6667, 0.066], ["C", 0.5, 0.1667, 0.066], ["C", 0.6667, 0.5, 0.066], ["C", 0.8333, 0.8333, 0.066], ["C", 0.6667, 1.0, 0.066], ["C", 0.8333, 0.3333, 0.066], ["C", 0.0, 0.6667, 0.066], ["C", 0.0, 0.1667, 0.066], ["Si", 0.1667, 0.5, 0.1058], ["Si", 0.3333, 0.8333, 0.1058], ["Si", 0.1667, 1.0, 0.1058], ["Si", 0.3333, 0.3333, 0.1058], ["Si", 0.5, 0.6667, 0.1058], ["Si", 0.5, 0.1667, 0.1058], ["Si", 0.6667, 0.5, 0.1058], ["Si", 0.8333, 0.8333, 0.1058], ["Si", 0.6667, 1.0, 0.1058], ["Si", 0.8333, 0.3333, 0.1058], ["Si", 0.0, 0.6667, 0.1058], ["Si", 0.0, 0.1667, 0.1058], ["C", 0.1667, 0.6667, 0.1191], ["C", 0.3333, 0.0, 0.1191], ["C", 0.1667, 0.1667, 0.1191], ["C", 0.3333, 0.5, 0.1191], ["C", 0.5, 0.8333, 0.1191], ["C", 0.5, 0.3333, 0.1191], ["C", 0.6667, 0.6667, 0.1191], ["C", 0.8333, 0.0, 0.1191], ["C", 0.6667, 0.1667, 0.1191], ["C", 0.8333, 0.5, 0.1191], ["C", 0.0, 0.8333, 0.1191], ["C", 0.0, 0.3333, 0.1191], ["Si", 0.1667, 0.6667, 0.1587], ["Si", 0.3333, 0.0, 0.1587], ["Si", 0.1667, 0.1667, 0.1587], ["Si", 0.3333, 0.5, 0.1587], ["Si", 0.5, 0.8333, 0.1587], ["Si", 0.5, 0.3333, 0.1587], ["Si", 0.6667, 0.6667, 0.1587], ["Si", 0.8333, 0.0, 0.1587], ["Si", 0.6667, 0.1667, 0.1587], ["Si", 0.8333, 0.5, 0.1587], ["Si", 0.0, 0.8333, 0.1587], ["Si", 0.0, 0.3333, 0.1587], ["C", 1.0, 0.5, 0.1718], ["C", 0.1667, 0.8333, 0.1718], ["C", 0.0, 0.0, 0.1718], ["C", 0.1667, 0.3333, 0.1718], ["C", 0.3333, 0.6667, 0.1718], ["C", 0.3333, 0.1667, 0.1718], ["C", 0.5, 0.5, 0.1718], ["C", 0.6667, 0.8333, 0.1718], ["C", 0.5, 1.0, 0.1718], ["C", 0.6667, 0.3333, 0.1718], ["C", 0.8333, 0.6667, 0.1718], ["C", 0.8333, 0.1667, 0.1718], ["Si", 1.0, 0.5, 0.2116], ["Si", 0.1667, 0.8333, 0.2116], ["Si", 0.0, 0.0, 0.2116], ["Si", 0.1667, 0.3333, 0.2116], ["Si", 0.3333, 0.6667, 0.2116], ["Si", 0.3333, 0.1667, 0.2116], ["Si", 0.5, 0.5, 0.2116], ["Si", 0.6667, 0.8333, 0.2116], ["Si", 0.5, 1.0, 0.2116], ["Si", 0.6667, 0.3333, 0.2116], ["Si", 0.8333, 0.6667, 0.2116], ["Si", 0.8333, 0.1667, 0.2116], ["C", 0.1667, 0.6667, 0.2249], ["C", 0.3333, 0.0, 0.2249], ["C", 0.1667, 0.1667, 0.2249], ["C", 0.3333, 0.5, 0.2249], ["C", 0.5, 0.8333, 0.2249], ["C", 0.5, 0.3333, 0.2249], ["C", 0.6667, 0.6667, 0.2249], ["C", 0.8333, 0.0, 0.2249], ["C", 0.6667, 0.1667, 0.2249], ["C", 0.8333, 0.5, 0.2249], ["C", 0.0, 0.8333, 0.2249], ["C", 0.0, 0.3333, 0.2249], ["H", 0.1667, 0.6667, 0.2473], ["H", 0.3333, 0.0, 0.2473], ["H", 0.1667, 0.1667, 0.2473], ["H", 0.3333, 0.5, 0.2473], ["H", 0.5, 0.8333, 0.2473], ["H", 0.5, 0.3333, 0.2473], ["H", 0.6667, 0.6667, 0.2473], ["H", 0.8333, 0.0, 0.2473], ["H", 0.6667, 0.1667, 0.2473], ["H", 0.8333, 0.5, 0.2473], ["H", 0.0, 0.8333, 0.2473], ["H", 0.0, 0.3333, 0.2473], ["Tb", 0.0008, 0.6513, 0.9387], ["O", 0.5287, 0.5162, 0.9656], ["O", 0.6494, 0.4388, 0.731], ["O", 0.819, 0.1834, 0.6101], ["Tb", 0.0691, 0.6376, 0.7734], ["O", 0.1227, 0.335, 0.8365], ["O", 0.6448, 0.8332, 0.9684], ["Tb", 0.3137, 0.4277, 0.6412], ["O", 0.9638, 0.7689, 0.7377], ["O", 0.0693, 0.9621, 0.6793], ["Tb", 0.8794, 0.8987, 0.8788], ["O", 0.4838, 0.982, 0.6101], ["O", 0.3126, 0.934, 0.661], ["Tb", 0.7898, 0.5562, 0.825], ["Tb", 0.1691, 0.5634, 0.8357], ["O", 0.7644, 0.8999, 0.6655], ["O", 0.8805, 0.2108, 0.7763], ["Tb", 0.1056, 0.336, 0.7554], ["O", 0.1655, 0.3261, 0.9635], ["O", 0.2584, 0.5586, 0.8801], ["O", 0.1837, 0.5144, 0.7884], ["Tb", 0.0728, 0.4493, 0.6895], ["O", 0.7903, 0.9505, 0.9151], ["O", 0.022, 0.6339, 0.8213], ["O", 0.9862, 0.4872, 0.9652], ["O", 0.863, 0.9144, 0.7839], ["O", 0.6689, 0.3391, 0.6101], ["O", 0.2541, 0.4224, 0.7183], ["O", 0.7166, 0.685, 0.8526], ["O", 0.0513, 0.6294, 0.6707], ["Tb", 0.2364, 0.7228, 0.6359], ["O", 0.7014, 0.3861, 0.9193], ["O", 0.0075, 0.1047, 0.7332], ["O", 0.5763, 0.0949, 0.906], ["O", 0.1589, 0.8408, 0.6093], ["Tb", 0.179, 0.0135, 0.6366], ["O", 0.363, 0.2524, 0.6665], ["O", 0.8631, 0.7076, 0.9066], ["O", 0.8248, 0.6626, 0.6109], ["Tb", 0.5265, 0.1572, 0.6375], ["Tb", 0.7631, 0.9985, 0.7489], ["Tb", 0.9647, 0.142, 0.8112], ["Tb", 0.1824, 0.8421, 0.6986], ["O", 0.0016, 0.9998, 0.6104], ["Tb", 0.3604, 0.4434, 0.8095], ["O", 0.7758, 0.6213, 0.6692], ["O", 0.3402, 0.6657, 0.9636], ["O", 0.7004, 0.3185, 0.667], ["Tb", 0.4278, 0.6456, 0.7055], ["O", 0.5089, 0.5649, 0.6723], ["O", 0.5993, 0.5808, 0.7956], ["O", 0.6917, 0.869, 0.6092], ["Tb", 0.4801, 0.6594, 0.8688], ["O", 0.1792, 0.219, 0.787], ["O", 0.9923, 0.2974, 0.9021], ["O", 0.9645, 0.968, 0.965], ["O", 0.15, 0.3072, 0.6103], ["Tb", 0.0994, 0.9845, 0.7612], ["O", 0.8155, 0.1431, 0.9634], ["Tb", 0.7677, 0.3309, 0.7485], ["O", 0.3344, 0.1784, 0.9655], ["Tb", 0.3608, 0.502, 0.9393], ["Tb", 0.6368, 0.499, 0.8891], ["O", 0.5722, 0.8909, 0.7775], ["O", 0.8065, 0.9832, 0.8413], ["O", 0.4233, 0.4415, 0.8536], ["Tb", 0.7464, 0.747, 0.9421], ["Tb", 0.8509, 0.5072, 0.6385], ["O", 0.0695, 0.2594, 0.6692], ["Tb", 0.476, 0.2075, 0.9317], ["O", 0.3525, 0.1685, 0.61], ["Tb", 0.78, 0.2777, 0.8916], ["Tb", 0.6539, 0.8088, 0.8102], ["Tb", 0.9963, 0.1437, 0.9348], ["Tb", 0.5863, 0.4156, 0.6868], ["O", 0.028, 0.527, 0.6116], ["O", 0.4102, 0.6693, 0.8262], ["O", 0.501, 0.0377, 0.966], ["Tb", 0.1868, 0.1811, 0.6993], ["O", 0.5579, 0.6499, 0.9115], ["O", 0.1546, 0.8201, 0.9643], ["O", 0.9931, 0.4477, 0.7346], ["O", 0.7396, 0.4057, 0.8593], ["O", 0.8242, 0.5107, 0.7797], ["Tb", 0.6154, 0.9711, 0.9383], ["Tb", 0.8474, 0.8124, 0.6948], ["O", 0.8427, 0.6496, 0.9677], ["O", 0.2619, 0.0429, 0.7273], ["Tb", 0.8978, 0.0878, 0.6375], ["O", 0.4992, 0.5005, 0.6112], ["O", 0.3194, 0.7709, 0.7236], ["Tb", 0.6646, 0.6977, 0.6359], ["O", 0.6349, 0.1051, 0.7372], ["O", 0.2136, 0.8701, 0.7777], ["O", 0.0782, 0.0862, 0.8927], ["Tb", 0.1984, 0.3135, 0.8787], ["O", 0.2771, 0.5871, 0.669], ["Tb", 0.4195, 0.9414, 0.7543], ["O", 0.6671, 0.7648, 0.7273], ["O", 0.348, 0.6446, 0.6103], ["O", 0.3982, 0.3424, 0.9093], ["Tb", 0.7339, 0.635, 0.7557]]}, "definitions": "The barrier for holes is the channel's valence edge less the insulator's, and that for electrons is the insulator's conduction edge less the channel's. By our own rule, the glass's valence edge passes over one filled level for every 20 anions, which in oxides usually puts it 0.2 to 0.7 eV under the highest, and with nitrogen can put it further. Its conduction edge passes over up to as many empty levels that are spread over fewer than ten atoms.", "notes_on_the_results": {"caveats": ["Half or more of this design's stacks partly crystallised, so its mean barriers aren't those of a wholly amorphous insulator."]}, "run_times": ["r²SCAN and HSE06 on the channel's crystal in our DFT code (8 atoms): 8 s on 16 vCPUs (Intel Xeon).", "melt, quench and vibrations of the glass with PET-MAD, 6 runs (95 atoms): 2,027 to 2,539 s each on 4 vCPUs (AMD EPYC).", "r²SCAN relaxation of the glass in our DFT code, 6 runs (95 atoms): 109 to 561 s each on 16 vCPUs (AMD EPYC, Intel Xeon).", "levels of the glass in our DFT code, once with HSE06 and twice with dielectric-dependent PBE0, 6 runs (95 atoms): 208 to 405 s each on 16 vCPUs (AMD EPYC).", "melt and quench of the insulator on the channel with PET-MAD, 10 runs (270 atoms): 824 to 5,492 s each on 16 vCPUs (AMD EPYC, Intel Xeon).", "r²SCAN relaxation of the stack in our DFT code, 10 runs (366 atoms): 248 to 428 s each on 16 vCPUs (AMD EPYC, Intel Xeon)."]}